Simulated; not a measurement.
{"material": "amorphous SiO₂/largely crystalline HfO₂ with an oxide layer of 75% Be and 25% In", "family": "dipole layers between amorphous silica and largely crystalline hafnia", "design": {"dopant": "In", "codopant": "Be", "share": 75}, "added_cations_1e14_per_cm2": {"Be": 5.44, "In": 1.81}, "method": "Learned potentials made this structure. NEP89 quenched the two films, and PET-MAD relaxed them, and then, with every mass set to 25 u, melted the middle of the stack at 5000 K, held it at 3200 K for 4.5 ps, cooled it to 1400 K in 9 ps and then to 100 K, and relaxed it. r²SCAN at 500 eV (PAW, Γ point, dipole correction) then relaxed it for up to 12 steps, towards 0.12 eV/Å. Atoms tagged 0 stayed where the potentials put them, and those tagged 2 moved as one body. The undoped stacks' and crystalline oxides' values were calculated beforehand in the DFT code, with the same PAW files. A threshold shift is the vacuum step of a blank, which is the same stack with a layer of HfO₂, less this stack's.", "check_against_measurements": "This method missed its check: for six elements, differences between mean shifts were 0.32 V off, where 0.25 was allowed and predicting no change gives 0.44. That supports a large change's direction, and not its size. The other quantities are unchecked. No measured shift was compared for Be. No measured shift was compared for In.", "limits": "There is no silicon channel, gate metal or fixed charge, and the layer was put at the interface by hand. The potentials have no explicit long-range electrostatics. PET-MAD's energies favour large dipoles more than r²SCAN's do, so it probably exaggerates differences between layers. The slab's free faces can set its gap. The melt's height is fixed by an assumed volume for each oxide, which the added thickness mostly repeats.", "note": "This is one small glass. Its step scatters from glass to glass by 0.6 to 1.2 V, depending on the layer, so only the mean of many is a prediction. A state's shares are as the DFT code divides it among the atoms, and another division would give other shares.", "zero_of_the_shifts": "The blank only adds HfO₂ to HfO₂, which should shift nothing, yet its vacuum step lies 0.26 ± 0.05 V from that of the stack with no layer, for an unknown cause. So the zero of these shifts is unsure by about that much, and those from the blank were mostly more negative than the measured ones.", "threshold_shift_of_all_cells_V": {"mean": 0.143, "standard_error": 0.076, "cells": 128, "mean_from_the_stack_with_no_layer": 0.407}, "r2SCAN": {"vacuum_step_hafnia_less_silica_eV": -2.171, "slab_gap_eV": 3.444, "highest_filled_state_shares": {"O": 0.95, "Si": 0.04, "Hf": 0.0, "Be": 0.02, "In": 0.0}, "lowest_empty_state_shares": {"O": 0.51, "Si": 0.03, "Hf": 0.17, "Be": 0.03, "In": 0.26}, "threshold_shift_V": 0.754, "largest_force_left_eV_per_angstrom": 0.064, "dopants": {"Be": {"effective_coordination_number": 2.92, "oxygen_bond_angstrom": 1.56, "share_of_its_oxygens_on_Si": 0.59, "share_of_its_oxygens_on_Hf": 0.47}, "In": {"effective_coordination_number": 5.28, "oxygen_bond_angstrom": 2.134, "share_of_its_oxygens_on_Si": 0.33, "share_of_its_oxygens_on_Hf": 0.83}}, "Si_O_Si_bridges": 40, "oxygens_on_one_Si": 15, "O_O_bonds": 0}, "structure_from_the_learned_potentials": {"cell_angstrom": [10.5, 10.5, 28.0], "elements": "O O O O O O Si O O O O O Si Si O O Si O O Si O O Si Si O O O Si O Si Si O O O O O Si O O O Si O O Si Si Si O Si Si Si Si Si O O Si Si O O O O O Si O O Si O O O O O O O Hf O Hf Hf O Hf Hf Hf O Hf O O O O O O O Hf Hf O Hf Hf O O O O Hf O O O Hf O O O O Hf O O O O O Hf O O O Hf Hf Hf O Hf O O O Hf Hf O O O O O O O O O O Hf Hf O O O Hf O O Be Be O O O In Be Be O O Be Be O In O O", "tags": "11011101000011110100001111110101011001101010001011111001111110011000000121112121222212212121211121221121211211122111211112222122112212222121112211111111111111111", "positions_angstrom": [[7.341, 0.87, 10.825], [8.455, 3.51, 15.428], [5.738, 10.232, 6.273], [2.542, 6.597, 13.197], [9.223, 0.215, 12.533], [2.659, 1.758, 14.374], [6.43, 6.566, 7.502], [1.297, 9.475, 10.903], [1.25, 0.537, 7.386], [0.655, 1.933, 5.266], [3.642, 8.702, 6.711], [6.142, 5.999, 9.023], [7.89, 4.179, 12.114], [5.101, 6.814, 10.014], [10.046, 1.395, 9.109], [5.122, 7.376, 13.23], [0.728, 7.141, 7.902], [2.324, 1.93, 9.351], [9.621, 7.134, 5.356], [8.644, 1.46, 8.241], [10.139, 5.967, 7.66], [3.02, 0.403, 5.593], [4.109, 6.187, 12.781], [6.936, 10.172, 14.417], [1.32, 8.606, 14.812], [5.082, 2.098, 9.842], [10.377, 7.582, 11.981], [7.17, 2.569, 15.478], [0.461, 9.756, 5.161], [6.279, 8.167, 12.358], [0.999, 1.764, 8.423], [4.371, 5.924, 11.196], [2.16, 6.698, 7.25], [0.705, 7.454, 9.493], [6.835, 3.574, 11.049], [4.944, 6.432, 6.787], [1.363, 0.512, 5.77], [7.585, 2.516, 8.862], [6.378, 9.664, 12.983], [7.773, 0.113, 8.014], [3.791, 1.178, 9.526], [8.379, 9.39, 5.844], [7.018, 4.826, 13.285], [7.14, 9.61, 6.901], [4.124, 10.233, 6.651], [3.674, 7.267, 7.422], [1.574, 1.278, 12.121], [10.28, 2.947, 6.251], [0.051, 8.481, 10.592], [9.126, 6.727, 12.6], [2.31, 10.374, 11.731], [6.698, 2.183, 10.182], [1.621, 3.846, 13.072], [0.056, 8.493, 7.307], [9.87, 8.713, 5.854], [1.439, 2.292, 13.364], [7.027, 9.836, 17.376], [9.201, 9.272, 10.322], [8.967, 5.348, 11.747], [6.92, 1.886, 16.949], [7.736, 7.536, 12.494], [9.252, 5.818, 6.304], [8.962, 2.128, 6.789], [0.007, 1.939, 14.156], [9.127, 1.565, 13.319], [9.746, 4.379, 5.66], [3.961, 7.389, 9.017], [6.796, 8.162, 7.565], [7.65, 5.815, 6.709], [4.055, 0.388, 8.144], [0.745, 3.134, 7.566], [3.603, 0.198, 10.818], [5.183, 6.608, 21.309], [1.745, 4.102, 18.668], [5.25, 0.292, 17.338], [8.605, 5.593, 17.503], [5.183, 2.724, 22.782], [6.97, 8.369, 18.758], [3.433, 4.02, 22.412], [2.615, 10.276, 15.302], [1.683, 2.725, 22.785], [6.934, 9.271, 22.41], [10.433, 0.241, 21.024], [6.933, 2.77, 20.828], [5.099, 9.388, 18.878], [5.186, 7.976, 22.78], [5.183, 10.416, 22.834], [3.861, 1.842, 16.938], [3.431, 2.769, 20.828], [1.752, 5.572, 17.258], [3.433, 9.27, 22.41], [8.752, 9.33, 19.203], [6.931, 4.02, 22.412], [10.431, 3.033, 18.713], [10.004, 9.347, 16.994], [7.739, 1.288, 14.408], [3.433, 0.242, 21.021], [8.698, 4.184, 18.946], [8.681, 6.606, 21.31], [10.437, 8.021, 20.824], [1.654, 9.436, 18.723], [3.688, 9.52, 16.801], [10.434, 9.268, 22.411], [1.982, 4.971, 15.339], [3.434, 5.493, 21.023], [3.468, 6.85, 17.232], [5.265, 1.607, 19.095], [1.683, 6.606, 21.308], [1.454, 0.48, 16.555], [8.178, 9.26, 14.91], [9.937, 1.998, 17.062], [8.684, 7.975, 22.781], [8.683, 10.417, 22.839], [6.92, 3.046, 18.767], [10.333, 6.896, 16.933], [5.185, 6.919, 19.226], [10.434, 2.768, 20.83], [9.892, 8.25, 15.328], [10.413, 8.238, 18.692], [3.524, 2.931, 18.656], [5.638, 0.08, 15.276], [5.184, 1.357, 21.31], [3.434, 8.02, 20.826], [1.683, 5.166, 22.836], [5.183, 5.166, 22.837], [5.234, 5.696, 17.693], [1.683, 1.356, 21.312], [8.684, 2.726, 22.785], [6.944, 6.961, 17.247], [5.172, 4.174, 19.099], [8.68, 5.166, 22.838], [6.932, 5.492, 21.023], [1.603, 6.872, 19.049], [6.937, 8.021, 20.825], [1.683, 7.975, 22.779], [6.936, 0.244, 21.022], [1.684, 10.416, 22.838], [3.372, 8.306, 18.64], [10.432, 4.02, 22.414], [2.722, 9.525, 13.09], [6.848, 4.494, 17.251], [8.757, 6.811, 19.106], [8.685, 1.358, 21.313], [10.431, 5.493, 21.024], [3.705, 4.398, 17.109], [1.602, 0.357, 18.065], [8.55, 10.437, 11.127], [8.613, 1.709, 19.232], [10.341, 4.403, 17.001], [5.764, 3.136, 14.886], [3.587, 3.359, 15.312], [2.064, 8.12, 13.492], [5.788, 4.3, 13.841], [1.675, 1.591, 19.055], [5.811, 8.052, 10.807], [1.862, 5.158, 13.825], [9.783, 3.189, 16.101], [4.355, 4.838, 13.692], [8.774, 0.361, 17.641], [8.793, 2.906, 12.543], [9.524, 6.626, 14.182]]}, "structure_after_r2SCAN": {"cell_angstrom": [10.5, 10.5, 28.0], "elements": "O O O O O O Si O O O O O Si Si O O Si O O Si O O Si Si O O O Si O Si Si O O O O O Si O O O Si O O Si Si Si O Si Si Si Si Si O O Si Si O O O O O Si O O Si O O O O O O O Hf O Hf Hf O Hf Hf Hf O Hf O O O O O O O Hf Hf O Hf Hf O O O O Hf O O O Hf O O O O Hf O O O O O Hf O O O Hf Hf Hf O Hf O O O Hf Hf O O O O O O O O O O Hf Hf O O O Hf O O Be Be O O O In Be Be O O Be Be O In O O", "tags": "11011101000011110100001111110101011001101010001011111001111110011000000121112121222212212121211121221121211211122111211112222122112212222121112211111111111111111", "positions_angstrom": [[7.368, 0.79, 10.842], [8.55, 3.291, 15.545], [5.738, 10.232, 6.273], [2.634, 6.411, 13.209], [9.278, 0.091, 12.521], [2.684, 1.552, 14.42], [6.43, 6.566, 7.502], [1.286, 9.403, 10.881], [1.25, 0.537, 7.386], [0.655, 1.933, 5.266], [3.642, 8.702, 6.711], [6.142, 5.999, 9.023], [7.968, 4.041, 12.156], [5.092, 6.782, 10.006], [10.046, 1.388, 9.107], [5.218, 7.198, 13.254], [0.728, 7.141, 7.902], [2.323, 1.906, 9.365], [9.621, 7.134, 5.356], [8.644, 1.46, 8.241], [10.139, 5.967, 7.66], [3.02, 0.403, 5.593], [4.198, 6.022, 12.771], [7.076, 9.97, 14.421], [1.405, 8.379, 14.796], [5.092, 2.027, 9.893], [10.422, 7.466, 11.965], [7.244, 2.363, 15.539], [0.461, 9.756, 5.161], [6.35, 8.007, 12.36], [0.999, 1.764, 8.423], [4.402, 5.84, 11.168], [2.16, 6.698, 7.25], [0.721, 7.395, 9.492], [6.854, 3.453, 11.148], [4.944, 6.432, 6.787], [1.363, 0.512, 5.77], [7.587, 2.491, 8.906], [6.523, 9.496, 12.977], [7.773, 0.113, 8.014], [3.784, 1.14, 9.538], [8.379, 9.39, 5.844], [7.168, 4.668, 13.388], [7.14, 9.61, 6.901], [4.124, 10.233, 6.651], [3.674, 7.267, 7.422], [1.578, 1.118, 12.174], [10.28, 2.947, 6.251], [0.052, 8.396, 10.591], [9.198, 6.563, 12.558], [2.329, 10.24, 11.723], [6.708, 2.103, 10.218], [1.68, 3.663, 13.097], [0.056, 8.493, 7.307], [9.87, 8.713, 5.854], [1.478, 2.122, 13.415], [7.106, 9.442, 17.388], [9.189, 9.164, 10.324], [9.031, 5.19, 11.703], [7.004, 1.541, 16.942], [7.79, 7.337, 12.456], [9.252, 5.818, 6.304], [8.962, 2.128, 6.789], [0.038, 1.795, 14.232], [9.177, 1.42, 13.332], [9.746, 4.379, 5.66], [3.961, 7.389, 9.017], [6.796, 8.162, 7.565], [7.65, 5.815, 6.709], [4.055, 0.388, 8.144], [0.745, 3.134, 7.566], [3.596, 0.123, 10.803], [5.265, 6.183, 21.303], [1.843, 3.693, 18.712], [5.341, -0.087, 17.333], [8.686, 5.163, 17.434], [5.264, 2.299, 22.777], [7.057, 7.955, 18.748], [3.514, 3.595, 22.407], [2.721, 10.036, 15.313], [1.765, 2.3, 22.779], [7.016, 8.846, 22.404], [10.515, -0.184, 21.018], [7.014, 2.345, 20.822], [5.183, 8.988, 18.874], [5.267, 7.551, 22.774], [5.264, 9.991, 22.829], [3.962, 1.479, 16.903], [3.512, 2.344, 20.822], [1.834, 5.182, 17.293], [3.514, 8.845, 22.404], [8.825, 8.911, 19.205], [7.012, 3.595, 22.407], [10.528, 2.626, 18.702], [10.132, 8.99, 17.037], [7.805, 1.12, 14.416], [3.514, -0.183, 21.015], [8.788, 3.77, 18.89], [8.762, 6.181, 21.305], [10.518, 7.596, 20.818], [1.74, 9.027, 18.725], [3.765, 9.179, 16.791], [10.515, 8.843, 22.406], [2.133, 4.743, 15.342], [3.516, 5.068, 21.018], [3.567, 6.483, 17.25], [5.348, 1.2, 19.093], [1.764, 6.181, 21.302], [1.531, 0.134, 16.568], [8.348, 9.105, 14.924], [10.002, 1.616, 17.047], [8.765, 7.55, 22.776], [8.764, 9.992, 22.834], [7.0, 2.654, 18.777], [10.386, 6.53, 16.89], [5.289, 6.518, 19.234], [10.515, 2.343, 20.825], [10.011, 7.961, 15.334], [10.476, 7.818, 18.688], [3.604, 2.525, 18.651], [5.752, -0.213, 15.28], [5.266, 0.932, 21.304], [3.516, 7.594, 20.82], [1.764, 4.741, 22.83], [5.264, 4.741, 22.831], [5.304, 5.309, 17.704], [1.764, 0.931, 21.306], [8.766, 2.3, 22.779], [7.026, 6.556, 17.231], [5.238, 3.77, 19.103], [8.761, 4.741, 22.833], [7.013, 5.067, 21.017], [1.666, 6.454, 19.04], [7.018, 7.596, 20.819], [1.764, 7.55, 22.773], [7.017, -0.181, 21.016], [1.765, 9.991, 22.832], [3.464, 7.932, 18.633], [10.513, 3.595, 22.408], [2.767, 9.343, 13.045], [6.894, 4.092, 17.265], [8.841, 6.376, 19.08], [8.766, 0.933, 21.308], [10.512, 5.068, 21.019], [3.743, 4.024, 17.148], [1.668, -0.058, 18.073], [8.562, 10.336, 11.121], [8.694, 1.293, 19.229], [10.509, 4.004, 17.004], [5.858, 2.95, 14.906], [3.705, 3.118, 15.289], [2.14, 7.931, 13.463], [5.901, 4.125, 13.854], [1.751, 1.168, 19.056], [5.813, 7.986, 10.835], [1.974, 4.97, 13.839], [9.926, 2.804, 16.061], [4.471, 4.644, 13.63], [8.846, -0.027, 17.615], [8.888, 2.776, 12.575], [9.608, 6.408, 14.131]]}, "run_times": ["melt and quench of 2 cells with the learned potential PET-MAD, 64 runs (161 atoms): 4,097 to 6,039 s each on 4 vCPUs (AMD EPYC).", "r²SCAN relaxation, 128 runs (161 atoms): 120 to 942 s each on 16 vCPUs (AMD EPYC, Intel Xeon).", "HSE06 single point, 4 runs (161 atoms): 430 to 622 s each on 16 vCPUs (AMD EPYC)."]}